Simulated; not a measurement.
{"formula": "SrCa3Rh", "space_group": "Pm", "property": "magnetic ground state among collinear orders", "method": {"name": "r²SCAN", "program": "dft", "known_error": "On metals with no moment on V to Ni or in an f shell in our tests, it told rightly whether a magnet has a net moment or is an antiferromagnet in 4 of 7, gave moments to 7 of 18 that have no magnetic order, and made weak magnets' moments several times too large. Its competing phases and elements may have used any of our builds. Put on one zero, their energies agreed within 0.13 meV per atom in nine of ten, but about one magnetic run in fifty ended in another state."}, "notes": ["The moments are spins alone, and a site's is that within a sphere whose radius is about 0.4 of its atom's shortest bond.", "A label such as Sr1 counts that element's sites, in the structure's order.", "The polarisation is averaged over about 0.1 eV."], "caution": "Some of these results are doubtful; see the notes after them.", "structure": {"cell": {"a": 9.066, "b": 4.081, "c": 9.691, "beta": 101.43}, "sites": [["Sr", "1a", 0, 0, 0], ["Sr", "1b", 0.4236, 0.5, 0.1418], ["Ca", "1a", 0.2104, 0, 0.4108], ["Ca", "1a", 0.3526, 0, 0.7873], ["Ca", "1a", 0.5996, 0, 0.5195], ["Ca", "1b", 0.0165, 0.5, 0.6409], ["Ca", "1b", 0.662, 0.5, 0.8518], ["Ca", "1b", 0.8122, 0.5, 0.2464], ["Rh", "1a", 0.6539, 0, 0.0572], ["Rh", "1b", 0.3825, 0.5, 0.5869]], "relaxed_in": "r²SCAN", "starting_structure": "a calculated one from the Alexandria database"}, "values": {"magnetic_order": "ferromagnetic", "kind_of_order_is_decided_in_this_method": false, "net_moment_μB_per_formula_unit": 0.25, "magnetisation_T": 0.017, "site_moments_μB": {"Sr1": 0.06, "Rh2": 0.03}, "spin_polarisation_at_fermi_level_percent": 6, "list_of_orders": [{"order": "parallel spins", "energy_meV_per_magnetic_atom": 0}, {"order": "no moments", "energy_meV_per_magnetic_atom": 7.0}]}, "ground_state": {"method": "r²SCAN", "program": "dft", "energy_above_hull_meV_per_atom": 43}, "notes_on_the_results": {"notes": ["By their coarse meshes of k-points, the list's energies can be several meV off.", "The magnetic order is undecided, since no order with opposed spins was tried. The values are for parallel spins. DFT often gives a metal weak moments that the real one lacks, so this one's may not be real.", "This is the lowest state found from two collinear starts. The list's distances and energies, per Rh, are from rougher runs with fewer k-points, on the structure relaxed from parallel spins. With the two compared states relaxed and with the full k-points, the best other state lies 5.7 meV per Rh higher. Most of the moment lies outside the spheres of the atoms that count as magnetic, so these energies aren't couplings between those atoms' spins."]}}